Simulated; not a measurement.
{"formula": "BP", "space_group": "F-43m", "property": "the electronic and static permittivities, Born charges and optical vibrations at Γ", "method": {"name": "the dielectric response, starting from the crystal as relaxed in PBEsol", "program": "our DFT code", "run_in": "PBEsol", "as_run": ["Our DFT code calculated the response to a field and the vibrations at Γ by perturbation theory in PBEsol, for the relaxed crystal. The k-mesh may be coarse for the vibrations. It wasn't refined further, since a small error in their forces would change the static permittivity by under 4%."], "by_quantity": ["birefringence: PBEsol, of the electrons alone, at long wavelengths; in size", "refractive index: PBEsol, of the electrons alone, at long wavelengths"], "in_general": "Perturbation theory gives the electronic permittivity and, except in most magnets, the Born charges. Where it can't take the ground state's functional, another stands in. Harmonic vibrations give the ions' part. Against measurements, r²SCAN's electronic permittivity was typically 5% off (HSE06's 2%), at worst 31% high or 66% low, and the top frequency 3%. Across 120 crystals, r²SCAN's static permittivity was typically 4% off below 20, and 21% above. Our DFT code gives the electrons' response and force constants. A repeat uses VASP. Our own scripts take slopes where runs give only forces or Berry phases, impose symmetry and sum rules, find the modes, and apply Gonze and Lee's formulas."}, "caution": "Some of these results are doubtful; see the notes after them.", "values": {"electronic_permittivity": 9.3, "static_permittivity": 9.4, "refractive_index": 3.05, "birefringence": 0, "lowest_optical_vibration_at_Γ_in_cm⁻¹": 812, "highest_vibration_at_Γ_without_the_longitudinal_shift_in_cm⁻¹": 812, "highest_vibration_at_Γ_with_the_longitudinal_shift_in_cm⁻¹": 817}, "structure": {"cell": {"a": 4.52}, "sites": [["B", "4a", 0, 0, 0], ["P", "4c", 0.25, 0.25, 0.25]], "relaxed_in": "PBEsol", "starting_structure": "a measured one from the Crystallography Open Database"}, "notes_on_the_results": {"notes": ["Our DFT code calculated the response to a field and the vibrations at Γ by perturbation theory in PBEsol, for the relaxed crystal. The k-mesh may be coarse for the vibrations. It wasn't refined further, since a small error in their forces would change the static permittivity by under 4%.", "Electronic permittivity ε∞, with the ions held: 9.30. Well below the gap and above the vibrations, the mean gives a refractive index of 3.050.", "Born charges in e, as means over directions: B −0.56, P +0.56.", "Static permittivity, with the ions free and the cell held: 9.43. The ions' part comes from the vibration at 812 cm⁻¹, whose kinetic energy is 74% B and 26% P.", "Optical vibrations at Γ, without the longitudinal shift, in cm⁻¹: 812* (×3). Those marked * are infrared-active. With the field that a long polar wave brings, the highest frequency in any direction is 817 cm⁻¹."]}, "run_times": {"this_calculation": ["Our DFT code, PBEsol DFPT Γ-point phonons, permittivity and Born charges with their ground state (2 atoms, 7×7×7 k-mesh, 8×8×8 k-mesh for the field's response in a reduced basis): 4 s on 4 vCPUs (Intel Xeon)."]}}